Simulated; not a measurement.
{"reaction": "[Fe(H₂O)₆]³⁺ + C₂H₇NO ⇌ [Fe(C₂H₇NO)(H₂O)₅]³⁺ + H₂O", "what": "Binding of C₂H₇NO, to give Fe(III) with 1 × ethanolamine, at a net charge of +3", "ligand": {"name": "ethanolamine", "as_a_neutral_molecule": "C₂H₇NO", "SMILES_without_its_movable_protons,_and_with_its_donors_numbered": "[NH2:1]CC[O-:2]"}, "about": "An equilibrium in water at 25 °C and infinite dilution, of the sort that decides what wet etches, cleans and polishes dissolve and keep in solution. A complex here has one central atom, and is given in its lowest form found, with whatever number of bound waters that has. Ions and ligands are crossed to fill series, so many of these species would really precipitate, polymerise or react further, or form too slowly to be seen, and none of that is considered.", "series": ["Binding of C₂H₇NO, to give M(III) with 1 × ethanolamine, at a net charge of +3", "Binding of L, with a charge of 0, to give Fe(III) with 1 × L, at a net charge of +3", "Binding of C₂H₇NO, to give Fe(III) with n × ethanolamine, at a net charge of +3"], "method": {"solvent": "There are two models of the water, both inside a continuum. The fuller one gives each solute 12 explicit outer waters, beyond any that are bound to its centre. The other has no outer waters. The continuum has no hydrogen bonds, and hydrates small or highly charged ions too weakly, so without outer waters a reaction that neutralises charge is often too favourable by many powers of ten.", "structures": "The learned potential OrbMol-v2, with a cheap continuum and corrections from DFT, searched the number of bound waters, the donors, the protons' places, the shape and the conformation. The lowest forms were then relaxed in B3LYP-D4 by PySCF, in C-PCM water with SMD's radii, with def2-SVP on H to F, def2-TZVP on heavier atoms (less the main groups' f functions), and diffuse functions on N, chalcogens and halogens. They were ranked by their free energy in ωB97M-V, the main method, less 8 kJ/mol for each bound water, which is our estimate of its gain from outer waters. The lowest was given outer waters, as were any close second and any likely form with one or two more bound waters, which may last only among outer ones. The lowest of those was then taken, by that method and the potential's vibrations, or by DFT's own where those were in doubt. It's used in every method. The model with no outer waters uses the form from which that cluster was begun, which needn't be its own lowest. Except under its clusters, a species is described below as it is with no outer waters.", "outer_waters": "The learned potential searched about 250 arrangements of the outer waters on that form, and B3LYP-D4 relaxed the whole of the likeliest cluster in which the solute keeps its protons and ligands. Its vibrations are from one-sided differences of DFT's forces, less the potential's estimate of their anharmonic error. A solute X has the chemical potential of X(H₂O)₁₂, less that of (H₂O)₁₂ at a twelfth of the liquid's concentration. One minimum so stands for the liquid's many arrangements. Bound waters may come off as it relaxes, which leaves more than 12 outer ones, and those further ones are subtracted at water's own chemical potential. The solute's conformation isn't searched again among the waters, so it may keep an inner hydrogen bond that they would really open. A free ligand, or an ion with only water's ligands, usually has the mean of two or three independent searches. Any CCSD(T) value with outer waters is ωB97M-V's, plus what CCSD(T) changes in the reaction without them, in which each proton is for this counted as H₃O⁺ less H₂O. There is none if a species has another form among the waters.", "free_energies": "All methods share the terms for nuclear motion: a rigid rotor with B3LYP-D4's unscaled harmonic vibrations, from differences of its forces, with Grimme's free-rotor entropy for modes under about 100 cm⁻¹. Small imaginary wavenumbers, which waters' nearly free turns often give, count as real. The terms include the spin's multiplicity and the symmetry number, which for a complex and its clusters is that of its donors on the nearest ideal polyhedron, halved if it's chiral and its ligand isn't. A linear complex has the whole molecule's, if that is larger. Other forms, conformers and orbital degeneracy aren't counted. Solutes are at 1 mol/L, and water is the pure liquid.", "stand_ins": "So it searched again, with a closed-shell element standing in for the centre, for the forms of [Fe(C₂H₇NO)(H₂O)₅]³⁺. DFT relaxed both results with the real element, and the second was taken if it was clearly lower or a new form.", "energies": "Final energies are single points by PySCF, in the def2-TZVPD basis with density fitting, in SMD's continuum of water at 25 °C, with SMD18's radii for Br and I and at least 2 Å for each metal. Elements past Kr have def2's scalar-relativistic core potentials, and there is no other relativity, no spin–orbit coupling and no counterpoise correction. The second continuum is C-PCM, with 1.2 times the van der Waals radii (1.32 Å for H, and at least 2.4 Å for metals) and no surface tensions. The values in a vacuum are on the same structures. There most ions with two or more negative charges don't bind their last electrons, which only the basis holds in. Open shells are unrestricted. Several fillings of the centre's open shell were tried where its levels lie close.", "water": "With outer waters, a water molecule's chemical potential is the step from (H₂O)₁₂ to (H₂O)₁₃, by the means of about 16 searches of each. Without them, it's that of one molecule in the continuum, at 55.34 mol/L.", "properties": "Charges, spins and Wiberg's bond orders are of ωB97M-V's orbitals in SMD, in intrinsic atomic orbitals that are built on the free atoms' Hartree–Fock orbitals. The frontier levels are that calculation's too, where the lowest empty one is often a diffuse state, and the dipole is about the centre of mass.", "tests": "Of 464 species that were searched again with twice the starts, 13 came out over 14 kJ/mol lower with outer waters, which is 2.5 powers of ten in a constant, and 13 as much higher. The largest fall was 25 kJ/mol. Of 925 searches of outer waters on ions that had several, 1 ended over 25 kJ/mol above their middle one, or the lower of two. Such a stray is left out, but wouldn't be noticed in a complex with a ligand, which nearly always has only one. In 189 reactions with no outer waters, ωB97M-V/def2-QZVPPD was 2.9 kJ/mol from the main method on average (4.2% of their free energies' mean size). In 189 reactions with no outer waters, ωB97M-V by Psi4 was 0.9 kJ/mol from the main method on average (1.3% of their free energies' mean size).", "runs": "The runs below include those on rival forms, whose warnings needn't apply to the forms that are used."}, "results": [{"model": "with 12 outer waters", "equation": "[Fe(H₂O)₆]³⁺ + C₂H₇NO ⇌ [Fe(C₂H₇NO)(H₂O)₅]³⁺ + H₂O", "known_error": "Against 553 binding constants that were measured, or follow from measured constants, ωB97M-V's values with 12 outer waters were 2.5 powers of ten off on average (50% of their mean size), with a mean error of +1.8. The other methods' average misses were: PBE0-D3(BJ) 3.3, r²SCAN-D4 2.9, CCSD(T) 2.5 (on 131). Between like-charged cases that differ only in the ion or the ligand, the 2741 changes were off by 67% of their measured mean size, and 92% of the 1754 of a power of ten or more had the right sign. Within one oxidation state, the 2708 changes were off by 67% of their measured mean size, and 92% of the 1736 of a power of ten or more had the right sign. The check of ωB97M-V, whose marks were 2 powers of ten, 50% and 85%, was missed. For the 172 with a ligand that we class, like this one, as binding by two donors, the mean error was +2.3, with a standard deviation of 1.8. For the 19 with this ion, the mean error was +2.4, with a standard deviation of 4.2. Too few have this case's charges or this ligand to give an error for those.", "scatter": "Independent searches of one solute's outer waters scatter by about 6 kJ/mol, which here is a standard deviation of about 1.3 in the value.", "log₁₀ K of binding": {"ωB97M-V": 5.6, "PBE0-D3(BJ)": 5.7, "r²SCAN-D4": 6.2}, "agreement": "The 3 methods agree in sign, and span 0.6, or 11% of ωB97M-V's value. They share the structures and the model of the water, whose errors aren't in that spread."}, {"model": "with no outer waters", "equation": "[Fe(H₂O)₆]³⁺ + C₂H₇NO ⇌ [Fe(C₂H₇NO)(H₂O)₅]³⁺ + H₂O", "known_error": "Against 553 binding constants that were measured, or follow from measured constants, ωB97M-V's values with no outer waters were 9.3 powers of ten off on average (185% of their mean size), with a mean error of +9.3. The other methods' average misses were: PBE0-D3(BJ) 10.0, r²SCAN-D4 10.1, LC-ωPBE-D3(BJ) 10.4, CCSD(T) 9.1 (on 188). Between like-charged cases that differ only in the ion or the ligand, the 2741 changes were off by 121% of their measured mean size, and 93% of the 1754 of a power of ten or more had the right sign. Within one oxidation state, the 2708 changes were off by 120% of their measured mean size, and 93% of the 1736 of a power of ten or more had the right sign. The check of ωB97M-V, whose marks were 2 powers of ten, 50% and 85%, was missed. For the 172 with a ligand that we class, like this one, as binding by two donors, the mean error was +9.8, with a standard deviation of 4.6. For the 19 with this ion, the mean error was +18.2, with a standard deviation of 9.7. Too few have this case's charges or this ligand to give an error for those.", "log₁₀ K of binding": {"ωB97M-V": 12.8, "PBE0-D3(BJ)": 14.6, "r²SCAN-D4": 16.3, "LC-ωPBE-D3(BJ)": 14.8}, "agreement": "The 4 methods agree in sign, and span 3.5, or 27% of ωB97M-V's value. They share the structures and the model of the water, whose errors aren't in that spread.", "in_another_continuum": {"ωB97M-V in C-PCM": 17.3}}], "free_energy's_parts_kJ_per_mol": {"ωB97M-V energy in a vacuum": -259.1, "ωB97M-V SMD solvation": 156.0, "B3LYP-D4 nuclear motion, with spin and symmetry": 30.3, "total with no outer waters": -72.8, "ωB97M-V change to the model with outer waters": 40.9, "total with 12 outer waters": -31.9}, "species": [{"species": "[Fe(H₂O)₆]³⁺", "spin": "sextet", "spins_tried": ["sextet"], "ωB97M-V_⟨S²⟩": 8.754, "coordination_number": 6, "shape": "octahedral", "bonds_to_the_centre": [{"donor": "H₂O", "B3LYP-D4_lengths_Å": [2.031, 2.032, 2.033, 2.034, 2.035, 2.036], "ωB97M-V_bond_orders": [0.27, 0.26, 0.27, 0.27, 0.27, 0.27]}], "ωB97M-V_charges_e": {"Fe": 2.03, "H₂O, on average": 0.16}, "ωB97M-V_spin_on_the_centre": 4.42, "most_positive_proton": {"on": "O", "ωB97M-V_charge_e": 0.46, "B3LYP-D4_bond_length_Å": 0.974}, "ωB97M-V_levels_eV": {"highest filled": -12.939, "lowest empty": -2.692}, "ωB97M-V_dipole_D": 3.85, "ωB97M-V_SMD_solvation_energy_kJ_per_mol": -1959.8, "B3LYP-D4_zero_point_energy_kJ_per_mol": 389.2, "symmetry_number": 24, "searched": {"relaxations by the learned potential": 264, "constitutions ranked by DFT": 7, "forms that DFT began to relax": 4}, "its_clusters_with_outer_waters": [{"hydrogen_bonds_given_to_the_outer_waters": 12, "hydrogen_bonds_taken_from_them": 2, "ωB97M-V_charge_on_them_e": 1.03, "B3LYP-D4_bonds_to_the_centre_Å": {"H₂O": [2.023, 2.024, 2.038, 2.044, 2.055, 2.057]}, "ωB97M-V_chemical_potential_less_that_with_no_outer_waters_kJ_per_mol": -102.1}, {"hydrogen_bonds_given_to_the_outer_waters": 12, "hydrogen_bonds_taken_from_them": 1, "ωB97M-V_charge_on_them_e": 1.04, "B3LYP-D4_bonds_to_the_centre_Å": {"H₂O": [2.01, 2.022, 2.025, 2.03, 2.066, 2.083]}, "ωB97M-V_chemical_potential_less_that_with_no_outer_waters_kJ_per_mol": -101.3}, {"hydrogen_bonds_given_to_the_outer_waters": 12, "hydrogen_bonds_taken_from_them": 1, "ωB97M-V_charge_on_them_e": 1.06, "B3LYP-D4_bonds_to_the_centre_Å": {"H₂O": [2.021, 2.022, 2.025, 2.046, 2.066, 2.074]}, "ωB97M-V_chemical_potential_less_that_with_no_outer_waters_kJ_per_mol": -102.6}]}, {"species": "C₂H₇NO", "spin": "singlet", "the_ligands'_movable_protons_are_on": {"alcohol O": 1}, "most_positive_proton": {"on": "O", "ωB97M-V_charge_e": 0.397, "B3LYP-D4_bond_length_Å": 0.97}, "ωB97M-V_most_negative_donor's_charge_e": -0.72, "ωB97M-V_levels_eV": {"highest filled": -9.259, "lowest empty": 1.244}, "ωB97M-V_dipole_D": 1.69, "ωB97M-V_SMD_solvation_energy_kJ_per_mol": -39.8, "B3LYP-D4_zero_point_energy_kJ_per_mol": 255.5, "symmetry_number": 1, "searched": {"relaxations by the learned potential": 132, "constitutions ranked by DFT": 2, "forms that DFT began to relax": 4}, "its_clusters_with_outer_waters": [{"hydrogen_bonds_given_to_the_outer_waters": 1, "hydrogen_bonds_taken_from_them": 3, "ωB97M-V_charge_on_them_e": -0.17, "ωB97M-V_chemical_potential_less_that_with_no_outer_waters_kJ_per_mol": 5.1}, {"hydrogen_bonds_given_to_the_outer_waters": 2, "hydrogen_bonds_taken_from_them": 3, "ωB97M-V_charge_on_them_e": -0.16, "ωB97M-V_chemical_potential_less_that_with_no_outer_waters_kJ_per_mol": 7.3}, {"hydrogen_bonds_given_to_the_outer_waters": 1, "hydrogen_bonds_taken_from_them": 2, "ωB97M-V_charge_on_them_e": -0.12, "ωB97M-V_chemical_potential_less_that_with_no_outer_waters_kJ_per_mol": 11.8}]}, {"species": "[Fe(C₂H₇NO)(H₂O)₅]³⁺", "spin": "sextet", "spins_tried": ["sextet"], "ωB97M-V_⟨S²⟩": 8.759, "coordination_number": 6, "shape": "octahedral", "opposite_each_other": ["H₂O and H₂O", "H₂O and H₂O", "H₂O and alcohol O of C₂H₇NO"], "bonds_to_the_centre": [{"donor": "alcohol O of C₂H₇NO", "B3LYP-D4_lengths_Å": [1.795], "ωB97M-V_bond_orders": [0.8]}, {"donor": "H₂O", "B3LYP-D4_lengths_Å": [2.087, 2.093, 2.103, 2.132, 2.162], "ωB97M-V_bond_orders": [0.22, 0.22, 0.21, 0.18, 0.18]}], "ωB97M-V_charges_e": {"Fe": 1.86, "C₂H₇NO": 0.5, "H₂O, on average": 0.13}, "ωB97M-V_spin_on_the_centre": 4.25, "the_ligands'_movable_protons_are_on": {"amine N": 1}, "most_positive_proton": {"on": "O", "ωB97M-V_charge_e": 0.448, "B3LYP-D4_bond_length_Å": 0.972}, "ωB97M-V_levels_eV": {"highest filled": -10.856, "lowest empty": -1.42}, "ωB97M-V_dipole_D": 12.67, "ωB97M-V_SMD_solvation_energy_kJ_per_mol": -1812.8, "B3LYP-D4_zero_point_energy_kJ_per_mol": 597.4, "symmetry_number": 4, "searched": {"relaxations by the learned potential": 704, "constitutions ranked by DFT": 58, "forms that DFT began to relax": 19}, "other_forms": [{"form": "[Fe(C₂H₈NO)(OH)(H₂O)₄]³⁺", "spin": "sextet", "shape": "octahedral", "donors": {"alcohol OH of C₂H₈NO": 1, "H₂O": 4, "OH": 1}, "the_ligands'_movable_protons_are_on": {"amine N": 1, "alcohol O, bound to the centre": 1}, "free_energy_above_it_with_no_outer_waters_kJ_per_mol": {"ωB97M-V": 0.2, "PBE0-D3(BJ)": 4.0, "r²SCAN-D4": 10.4, "LC-ωPBE-D3(BJ)": 2.9}}], "B3LYP-D4_harmonic_wavenumbers_cm⁻¹": "52 76 88 104 109 123 126 133 149 155 161 169 185 193 203 230 240 270 280 285 333 339 345 352 362 404 414 422 431 455 537 567 610 619 653 688 731 859 867 951 1032 1099 1149 1160 1279 1342 1371 1403 1439 1451 1500 1572 1578 1582 1584 1596 1607 1620 3007 3073 3102 3170 3255 3445 3498 3722 3732 3732 3733 3738 3796 3809 3810 3812 3812", "B3LYP-D4_atoms_Å": "Fe 0.000 0.000 0.000; N 3.737 -0.746 -0.154; C 3.760 0.431 0.763; C 2.687 1.449 0.405; O 1.398 0.948 0.607; H 3.886 -0.466 -1.134; H 2.829 -1.251 -0.108; H 3.620 0.053 1.785; H 4.751 0.897 0.684; H 2.802 1.764 -0.649; H 2.841 2.336 1.043; O 0.622 0.166 -2.002; O -1.293 1.639 -0.151; O 1.040 -1.896 0.014; O -0.769 -0.487 1.878; O -1.651 -1.103 -0.776; H 4.478 -1.417 0.086; H 1.571 0.319 -2.151; H 0.354 -0.532 -2.623; H -2.097 1.567 -0.692; H -0.882 2.490 -0.379; H 0.909 -2.419 0.824; H 0.839 -2.495 -0.726; H -1.346 -1.267 1.951; H -0.143 -0.531 2.620; H -2.160 -0.711 -1.505; H -1.487 -2.027 -1.031", "forms_compared_with_outer_waters": {"about": "Each is from its own search, and as DFT left it. Their free energies are by ωB97M-V and the learned potential's vibrations, and are unsure by about 10 kJ/mol. ", "forms": [{"form": "[Fe(C₂H₇NO)(H₂O)₅]³⁺", "spin": "sextet", "shape": "octahedral", "donors": {"alcohol O of C₂H₇NO": 1, "H₂O": 5}, "the_ligands'_movable_protons_are_on": {"amine N": 1}, "free_energy_kJ_per_mol": 0}, {"form": "[Fe(C₂H₈NO)(OH)(H₂O)₄]³⁺", "spin": "sextet", "shape": "octahedral", "donors": {"alcohol OH of C₂H₈NO": 1, "H₂O": 4, "OH": 1}, "the_ligands'_movable_protons_are_on": {"amine N": 1, "alcohol O, bound to the centre": 1}, "free_energy_kJ_per_mol": 6}]}, "its_clusters_with_outer_waters": [{"hydrogen_bonds_given_to_the_outer_waters": 10, "hydrogen_bonds_taken_from_them": 1, "ωB97M-V_charge_on_them_e": 0.76, "B3LYP-D4_bonds_to_the_centre_Å": {"alcohol O of C₂H₇NO": [1.864], "H₂O": [2.056, 2.062, 2.084, 2.132, 2.139]}, "ωB97M-V_chemical_potential_less_that_with_no_outer_waters_kJ_per_mol": -62.1}], "the_first_cluster's_B3LYP-D4_atoms_Å": "Fe 0.000 0.000 0.000; N 3.596 0.296 -0.388; C 3.486 1.267 0.741; C 2.138 1.973 0.772; O 1.075 1.097 1.056; H 3.436 0.749 -1.296; H 2.896 -0.474 -0.303; H 3.656 0.704 1.669; H 4.287 2.009 0.620; H 1.964 2.496 -0.184; H 2.199 2.739 1.564; O 0.891 0.616 -1.748; O -1.560 1.326 -0.245; O 1.466 -1.548 -0.035; O -0.935 -0.872 1.646; O -1.219 -1.342 -1.134; H 4.531 -0.129 -0.415; H 0.733 1.532 -2.102; H 1.129 0.013 -2.501; H -2.088 1.135 -1.070; H -1.328 2.295 -0.265; H 1.620 -2.010 0.835; H 1.301 -2.238 -0.728; H -0.986 -1.869 1.592; H -0.432 -0.686 2.473; H -1.780 -0.850 -1.788; H -0.705 -2.027 -1.622; O -0.783 -3.540 1.685; H -0.763 -3.940 0.802; H 0.159 -3.469 1.954; O -1.398 1.902 -4.421; H -0.873 1.371 -5.039; H -0.736 2.370 -3.860; O 0.688 -2.990 -2.156; H 0.772 -3.917 -2.421; H 1.101 -2.437 -2.865; O 0.415 4.963 1.678; H 0.573 4.278 2.347; H 1.301 5.274 1.435; O 1.038 -0.220 3.434; H 1.058 0.275 4.266; H 1.202 0.426 2.705; O 1.721 -1.033 -3.690; H 2.710 -0.963 -3.661; H 1.462 -0.869 -4.609; O 1.764 -2.645 2.384; H 1.629 -1.840 2.938; H 2.606 -3.036 2.661; O -2.669 0.444 -2.501; H -2.255 0.929 -3.259; H -3.637 0.382 -2.683; O 0.368 3.069 -2.641; H 1.103 3.640 -2.909; H -0.063 3.507 -1.863; O -0.931 3.922 -0.425; H -0.426 4.309 0.339; H -1.699 4.500 -0.556; O 4.423 -0.848 -3.481; H 4.735 0.058 -3.324; H 4.756 -1.356 -2.724; O -5.368 0.271 -3.013; H -5.671 -0.644 -3.130; H -5.914 0.615 -2.288"}], "run_times": ["a search by a learned potential (OrbMol-v2, with a cheap continuum), with single points by B3LYP-D4 in C-PCM water in PySCF, 4 runs (3 to 30 atoms): 18 to 607 s each on 8 vCPUs (AMD EPYC, Intel Xeon).", "relaxation of the likeliest forms by B3LYP-D4 in C-PCM water, in PySCF (22 atoms): 554 s on 8 vCPUs (AMD EPYC).", "a search by a learned potential (OrbMol-v2, with a cheap continuum), with single points and forces by B3LYP-D4 in C-PCM water in PySCF, 3 runs (22 to 30 atoms): 166 to 960 s each on 8 vCPUs (AMD EPYC).", "relaxation of the likeliest forms by B3LYP-D4 in C-PCM water, in PySCF, 2 runs (3 to 11 atoms): 17 to 141 s each on 4 vCPUs (AMD EPYC, Intel Xeon).", "vibrations by B3LYP-D4 in C-PCM water, in PySCF, 2 runs (3 to 11 atoms): 5 to 93 s each on 4 vCPUs (AMD EPYC).", "def2-TZVPD single points in PySCF, in four functionals in SMD water, and in ωB97M-V also in C-PCM and a vacuum, 11 runs (3 to 30 atoms): 11 to 1,784 s each on 4 vCPUs (AMD EPYC, Intel Xeon).", "vibrations by B3LYP-D4 in C-PCM water, in PySCF, 3 runs (19 to 27 atoms): 302 to 1,212 s each on 16 vCPUs (AMD EPYC, Intel Xeon).", "a search of outer waters by a learned potential (OrbMol-v2, with a cheap continuum), 8 runs (47 to 63 atoms): 714 to 1,139 s each on 32 vCPUs (AMD EPYC).", "relaxation with outer waters by B3LYP-D4 in C-PCM water, in PySCF, 6 runs (47 to 55 atoms): 538 to 1,444 s each on 16 vCPUs (AMD EPYC, Intel Xeon).", "vibrations with outer waters by B3LYP-D4 in C-PCM water, in PySCF, 17 runs (47 to 63 atoms): 1,372 to 2,462 s each on 32 vCPUs (AMD EPYC, Intel Xeon).", "def2-TZVPD single points in PySCF, in three functionals in SMD water, 6 runs (47 to 55 atoms): 525 to 1,897 s each on 16 vCPUs (AMD EPYC, Intel Xeon).", "relaxation of the likeliest forms by B3LYP-D4 in C-PCM water, in PySCF, 3 runs (27 to 30 atoms): 293 to 1,648 s each on 16 vCPUs (AMD EPYC, Intel Xeon).", "a search by a learned potential (OrbMol-v2, with a cheap continuum and a closed-shell stand-in for the centre), with single points and forces by B3LYP-D4 in C-PCM water in PySCF (27 atoms): 1,137 s on 8 vCPUs (AMD EPYC).", "relaxation with outer waters by B3LYP-D4 in C-PCM water, in PySCF, 2 runs (63 atoms): 1,988 to 2,318 s each on 32 vCPUs (AMD EPYC, Intel Xeon).", "def2-TZVPD single points in PySCF, in three functionals in SMD water, 2 runs (63 atoms): 1,406 to 1,509 s each on 32 vCPUs (Intel Xeon)."]}